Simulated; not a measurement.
{"formula": "CaMg2Sb2", "space_group": "P-3m1", "property": "lattice thermal conductivity", "of": {"temperature_K": 600}, "method": {"name": "the phonons' Boltzmann equation with three-phonon, four-phonon and isotope scattering, and wave-like tunnelling between branches, on forces from r²SCAN+rVV10", "program": "The DFT code, phono3py 4.13 and FourPhonon 1.3, with our own scripts for the force constants", "known_error": "In our test of r²SCAN near 300 K on 44 crystals that are bonded in three dimensions, it lay typically 13% above single crystals' measured values and 50% above polycrystals', and one in ten was off by a factor of 2."}, "notes": ["The conductivity is a mean over directions, for the perfect lattice as it is at 0 K, whether or not that survives to this temperature.", "The force constants were fitted to the forces in 114 randomly displaced supercells, with Born charges found by perturbation theory with r²SCAN.", "The strongest bonds set the cubic forces' share, which says little of a loosely held atom.", "The carriers' medians are weighted by the heat that each mode carries, and that of the free path needn't be the product of the other two. These medians follow whichever modes still carry the heat, so more scattering can raise them.", "Branches are counted from the lowest at each wavevector.", "The phonons' mesh has 2,601 wavevectors, and a listed mode's share of the heat is that of all its equivalent wavevectors together. The modes nearest Γ also stand for the longer waves that the mesh misses, so their shares, and those of the lowest frequencies, depend on the mesh.", "Tunnelling between branches is in the conductivity, and is left out of the shares of the heat and of the medians.", "The grains' walls are taken to scatter every phonon. The values by axis within one grain have the bulk crystal's tunnelling.", "Wavevectors q are in the reciprocal axes of the conventional cell.", "The values leave out spin–orbit coupling.", "The remaining notes are on the crystal's structure and ground state.", "Without spin–orbit coupling, a narrow gap in r²SCAN+rVV10 of a compound of Sb, Te, Hg or Tl can be too wide as well as too narrow.", "With spin–orbit coupling a gap in r²SCAN+rVV10 is usually too narrow, so it needn't be nearer the real one than the gap without."], "values": {"conductivity_W_per_m_K": 2.8, "conductivity_by_axis_W_per_m_K": {"a": 2.8, "b": 2.8, "c": 2.6}, "isotopically_pure_conductivity_W_per_m_K": 2.8, "conductivity_in_100_nm_grains_W_per_m_K": 2.0, "conductivity_by_axis_within_one_100_nm_grain_W_per_m_K": {"a": 2.1, "b": 2.1, "c": 1.7}, "frequency_below_which_heat_is_carried_in_100_nm_grains_cm-1": {"50%": 60, "90%": 106}, "percent_of_heat_by_the_lowest_three_branches_in_100_nm_grains": 75, "lattice_thermal_diffusivity_mm2_per_s": 1.9, "isochoric_heat_capacity_MJ_per_m3_K": 1.45, "heat_carriers": {"median_free_path_nm": 23, "median_speed_km_per_s": 2.3, "median_lifetime_ps": 9.1, "percent_of_heat_capacity_that_carries_half_the_heat": 1.5}, "frequency_below_which_heat_is_carried_cm-1": {"50%": 48, "90%": 99}, "percent_of_heat_by_frequency_cm-1": {"0 to 20": 7, "20 to 40": 31, "40 to 60": 24, "60 to 80": 19, "80 to 100": 10, "100 to 120": 5, "over 120": 5}, "percent_of_heat_by_branch": {"1": 30, "2": 23, "3": 28, "4": 6, "5": 6, "6": 2, "7 to 15": 4}, "modes_that_carry_the_most_heat": [{"branch": 3, "at": "q = (1/17, 0, 0)", "equivalent_wavevectors": 6, "frequency_cm-1": 23, "speed_km_per_s": 4.6, "lifetime_ps": 54, "percent_of_heat": 5.1}, {"branch": 3, "at": "q = (0, 0, 1/9)", "equivalent_wavevectors": 2, "frequency_cm-1": 21, "speed_km_per_s": 4.2, "lifetime_ps": 130, "percent_of_heat": 4.1}, {"branch": 2, "at": "q = (1/17, 0, 1/9)", "equivalent_wavevectors": 6, "frequency_cm-1": 19, "speed_km_per_s": 2.6, "lifetime_ps": 72, "percent_of_heat": 2.0}, {"branch": 3, "at": "q = (0, 1/17, 1/9)", "equivalent_wavevectors": 6, "frequency_cm-1": 30, "speed_km_per_s": 4.3, "lifetime_ps": 25, "percent_of_heat": 1.9}, {"branch": 1, "at": "q = (1/17, 0, 1/9)", "equivalent_wavevectors": 6, "frequency_cm-1": 18, "speed_km_per_s": 2.5, "lifetime_ps": 69, "percent_of_heat": 1.7}, {"branch": 1, "at": "q = (1/17, 1/17, 0)", "equivalent_wavevectors": 6, "frequency_cm-1": 21, "speed_km_per_s": 2.5, "lifetime_ps": 81, "percent_of_heat": 1.7}, {"branch": 1, "at": "q = (1/17, 1/17, 1/9)", "equivalent_wavevectors": 12, "frequency_cm-1": 26, "speed_km_per_s": 2.5, "lifetime_ps": 35, "percent_of_heat": 1.5}, {"branch": 3, "at": "q = (1/17, 1/17, 0)", "equivalent_wavevectors": 6, "frequency_cm-1": 39, "speed_km_per_s": 4.3, "lifetime_ps": 20, "percent_of_heat": 1.3}], "heat_capacity_weighted_anharmonic_linewidth_percent_of_frequency": 3.3, "that_linewidth_without_four_phonon_scattering_percent": 2.0, "cubic_forces_at_classical_thermal_displacements_percent_of_harmonic": 28, "four_phonon_percent_of_heat_carrying_phonons_scattering": 13, "tunnelling_percent_of_conductivity": 4}, "structure": {"cell": {"a": 4.647, "c": 7.523}, "sites": [["Ca", "1a", 0, 0, 0], ["Mg", "2d", "1/3", "2/3", 0.3687], ["Sb", "2d", "1/3", "2/3", 0.7548]], "relaxed_in": "r²SCAN+rVV10", "starting_structure": "a measured one from the Crystallography Open Database"}, "ground_state": {"method": "r²SCAN+rVV10", "program": "dft", "energy_above_hull_meV_per_atom": 0, "magnetic_order": "none"}, "notes_on_the_results": {"notes": ["The conductivity would be 16% higher without four-phonon scattering, and 1% lower in the relaxation-time approximation.", "Our own correction for the longest sound waves, which phono3py's mesh samples poorly, gives 9% of the conductivity.", "Tunnelling isn't calculated again for the mean values without four-phonon scattering, with one isotope of each element and in grains, but is held at 0.10 W/(m K).", "By the fitted force constants, the lowest optical mode at Γ is 81 cm⁻¹, moving the atoms mostly perpendicular to c, with 89% of its kinetic energy on Sb and 11% on Mg; and the lowest mode of the waves that double the cell, at A, is 56 cm⁻¹, moving the atoms mostly perpendicular to c, with 74% of its kinetic energy on Sb and 17% on Ca.", "A separate calculation of its harmonic spectrum, by frozen waves, found no imaginary mode at its own wavevectors."]}, "run_times": {"this_property": ["Drawing of randomly displaced supercells: 1 s on 4 vCPUs (Intel Xeon).", "r²SCAN+rVV10 single point, 58 runs: from 6 s (30 atoms, 2×2×2 k-mesh) to 26 s (30 atoms, 3×3×3 k-mesh) on 16 vCPUs (AMD EPYC), summing to 9.7 min.", "r²SCAN+rVV10 single point, 60 runs: from 12 s (20 atoms, 2×2×2 k-mesh) to 24 s (25 atoms, 2×2×2 k-mesh) on 4 vCPUs (AMD EPYC), summing to 17 min.", "r²SCAN DFPT permittivity and Born charges with their ground state (5 atoms, 144 k-points, further k-points of its own for the field's response): 58 s on 4 vCPUs (AMD EPYC).", "phono3py and FourPhonon, phonon Boltzmann transport with three-phonon scattering and randomly sampled four-phonon processes, after a fit of force constants to given forces (5 atoms, 2,601 three-phonon q-points): 2.8 min on 16 vCPUs (AMD EPYC).", "Together these used 4.6 vCPU-hours."]}}